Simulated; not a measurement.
{"formula": "NH4InCl4", "space_group": "I4_1/a", "property": "spin–orbit splittings at the band edges", "method": {"name": "r²SCAN with spin–orbit coupling", "program": "dft", "known_error": "In our tests on 11 semiconductors with no atom heavier than tellurium, r²SCAN's split-off energies were typically 5% under the measured ones (in Carrier and Wei, arXiv:cond-mat/0403409), while its gaps are usually too narrow, and its spin splittings have had only one test against measurement (Sakano et al., arXiv:1205.3005)."}, "notes": ["The bands, and so the gap, were made self-consistent with spin–orbit coupling, with no atom moved.", "The crystal has an inversion, which with time reversal keeps every level twofold, so no band's spins are split.", "The remaining notes are on the crystal's structure and ground state.", "In a crystal of molecules, the gap in r²SCAN+rVV10 was typically 35 to 45% narrower than by G₀W₀ in our tests."], "caution": "Some of these results are doubtful; see the notes after them.", "values": {"r²SCAN_gap_without_the_coupling_eV": 4.24, "r²SCAN_gap_with_the_coupling_eV": 4.21, "valence_top_at": "Γ", "conduction_bottom_at": "Γ", "valence_spin_splitting_meV": 0, "valence_spin_splitting_coefficient_α_eV_Å": 0, "conduction_spin_splitting_meV": 0, "conduction_spin_splitting_coefficient_α_eV_Å": 0}, "structure": {"origin_choice": 2, "cell": {"a": 6.992, "c": 14.879}, "sites": [["N", "4a", 0, 0.25, 0.125], ["H", "16f", -0.0433, 0.1388, 0.1651], ["In", "4b", 0, 0.25, 0.625], ["Cl", "16f", 0.1684, 0.0155, 0.7105]], "relaxed_in": "r²SCAN+rVV10", "starting_structure": "a calculated one from the Materials Project"}, "ground_state": {"method": "r²SCAN+rVV10", "program": "dft", "energy_above_hull_meV_per_atom": 8, "magnetic_order": "none"}, "notes_on_the_results": {"notes": ["Without the coupling, the valence edge at Γ has three levels within 8.5 meV. With it, the second pair of levels there lies 12 meV lower than the first, and the third 85 meV lower. The closest fit to one threefold level has a split-off energy of 78 meV. That doesn't count as a value, since without the coupling another level lies only 150 meV beyond them, and may be among those pairs.", "Without the coupling, the conduction edge isn't a threefold level that lies clear of the other bands, so it gets no split-off energy."]}, "run_times": {"this_property": ["r²SCAN single point, 2 runs (20 atoms): 8 s (32 k-points) and 11 s (128 k-points) on 4 vCPUs (AMD EPYC).", "r²SCAN single point with band energies (20 atoms, 32 k-points, bands at 34 k-points): 5 s on 16 vCPUs (AMD EPYC).", "r²SCAN single point with band energies (20 atoms, 32 k-points, bands at 3 k-points): 9 s on 4 vCPUs (AMD EPYC).", "r²SCAN+SOC single point with band energies (20 atoms, 32 k-points, with a search for the band edges over many further k-points): 15 s on 16 vCPUs (AMD EPYC).", "Together these used 7.2 vCPU-minutes."]}}